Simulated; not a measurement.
{"material": "amorphous Ca₇₀Zr₂₀Mg₅P₅", "nominal_atomic_percent": {"Ca": 70.0, "Mg": 5.0, "P": 5.0, "Zr": 20.0}, "how_its_cells_were_made": "The learned potential PET-MAD-S 1.6 cooled 6 melts of about 100 atoms (starting temperature 1900 to 2000 K) at 21 to 22 K/ps, with its pressure corrected to DFT's, to 45% of their starting temperature, and then to 300 K in a few ps. VASP, in r²SCAN at one k-point, without spin, then relaxed each glass's atoms and volume at 0 K. So fast a quench leaves more disorder than a real glass has, and the composition may really crystallise or unmix.", "caution": "Some of these results are doubtful; see the notes after them.", "cells": 6, "density": {"method": "The volume that VASP's r²SCAN gave after the learned potential's quench.", "known_error": "Against 31 measured amorphous metals it was 3% high on average, and its root-mean-square error in a change was 9%.", "g_per_cm3": 2.24}, "resistivity": {"method": "Calculated by the Kubo–Greenwood formula, in r²SCAN without spin, by our plane-wave PAW DFT code, at 500 eV on a shifted 3×3×3 mesh. The formula's delta function is broadened to a half-width of 0.1 eV at 1/e of its height. The cells' conductivities are averaged over the axes and then over the cells. The structure is VASP's relaxed one, with no thermal motion, so the temperature enters only by the Fermi function. Spin–orbit coupling, localisation beyond the cell, and a real sample's impurities, voids and surfaces are left out.", "known_error": "It narrowly missed our bar on 93 measured amorphous metals with under 40% of Mn, Fe and Co. It was about 10% low on average, and the root-mean-square error of the logarithm was 26% (32% among films), against 53% for one constant. By a split made afterwards, the 71 that are based on transition metals give 21% against 28%, with 83% of clearly different pairs in the right order, where our bar is 85%. All ten that measure over 300 µΩ cm came out at 0.4 to 0.7 of that. Only one of the 93 held nitrogen, and none was a boride or phosphide of an early transition metal.", "numerical_tests": "In tests on other cells, a 4×4×4 mesh moved seven resistivities by −2 to +7%. In PBEsol, 200 atoms moved three glasses' by about 1%, and raised a better conductor's by 19%. Our own sum on VASP's matrix elements agreed within 3% in three cells, in r²SCAN and PBEsol.", "cautions": ["Some of these results are doubtful; see the notes after them."], "at_300_k_microohm_cm": 126.0, "its_standard_error_over_the_cells": 3.0, "by_cell_microohm_cm": {"1": 129.0, "2": 115.0, "3": 119.0, "4": 134.0, "5": 133.0, "6": 131.0}, "at_other_broadenings_microohm_cm": {"0.05 eV": 124.0, "0.2 eV": 133.0, "0.4 eV": 164.0}, "notes_on_the_results": {"cautions": ["In cells 1, 2 and 3, the program found no broadening at which the conductivity is level at 300 K.", "Among the checked alloys that were calculated at 100 to 200 µΩ cm, one constant did as well as this method (22%), so a small difference from another such alloy may not be real."]}}, "thermal_conductivity": {"method": "The electrons' part is from the same Kubo–Greenwood sums, in r²SCAN without spin, by our plane-wave PAW DFT code. The vibrations' part is by the harmonic theory of Allen and Feldman, in r²SCAN without spin, by our plane-wave PAW DFT code. That relaxed the atoms of cells 1 and 2 again, and found the force constants by perturbation theory, at 500 eV and Γ with the levels smeared by 0.2 eV. They were interpolated to 4×4×4 wavevectors, and the theory's delta function was given a standard deviation of 0.41 meV. The structure is frozen at every temperature. Anharmonicity and the long free paths of sound waves are left out.", "known_error": "It failed our check on 17 totals from laboratories, with a root-mean-square error of the logarithm of 44%, against 42% for a guess from one resistivity for all. Without one paper's three Fe–Sn films, whose values are indirect, those are 27 and 39%. By a split made afterwards, the seven non-magnetic ones, all bulk glasses of Zr or Pd, give 9 and 15%, but are too few to judge by. The electrons' part has the resistivity's error. In five non-magnetic glasses the vibrations' part was 0.4 to 0.8 of what the measured total leaves after the Wiedemann–Franz law. Only room temperature was compared.", "cautions": ["Some of these results are doubtful; see the notes after them."], "total_at_300_k_w_per_m_k": 6.18, "electrons_part_at_300_k_w_per_m_k": 5.78, "their_lorenz_number_v2_per_k2": 2.43e-08, "vibrations_part_at_300_k_w_per_m_k": 0.39, "total_by_temperature_w_per_m_k": {"100 K": 2.27, "150 K": 3.26, "200 K": 4.24, "250 K": 5.21, "300 K": 6.18, "400 K": 8.11, "500 K": 10.0, "600 K": 11.9}, "notes_on_the_results": {"cautions": ["In cells 1 and 2, some interpolated modes away from Γ are imaginary, and are left out."]}}, "thermopower": {"method": "The same Kubo–Greenwood sums, in r²SCAN without spin, by our plane-wave PAW DFT code.", "known_error": "It isn't converged in the mesh or the broadening, and halving or doubling that flipped its sign in about a third of 270 alloys. In three papers' nine glasses, eight of them based on Ca or Ga, its sign was right, and its root-mean-square error was 4 µV/K, against 6 for guessing zero. It didn't follow their changes with composition.", "at_300_k_microvolt_per_k": 3.5, "its_standard_error_over_the_cells": 0.9, "at_other_broadenings_microvolt_per_k": {"0.05 eV": 3.3, "0.2 eV": 2.7}}, "density_of_states": {"method": "Our sums over the same levels, in r²SCAN without spin, by our plane-wave PAW DFT code, each broadened by exp(−x²/s²) with s = 0.15 eV, and counting both spins.", "known_error": "It wasn't checked against measurements. A measured Sommerfeld coefficient is larger than the bare one, by the electrons' coupling to vibrations and spins.", "at_the_fermi_level_per_ev_and_atom": 1.1, "bare_sommerfeld_coefficient_mj_per_k2_and_mole_of_atoms": 2.5, "by_depth_below_the_fermi_level_per_ev_and_atom": {"0.5 eV": 0.91, "1 eV": 0.8, "1.5 eV": 0.72, "2 eV": 0.51, "2.5 eV": 0.35, "3 eV": 0.32, "3.5 eV": 0.33, "4 eV": 0.25, "4.5 eV": 0.15, "5 eV": 0.02, "5.5 eV": 0.0, "6 eV": 0.0, "6.5 eV": 0.0, "7 eV": 0.0, "7.5 eV": 0.0, "8 eV": 0.0}}, "thermodynamics": {"method": "Our harmonic sums over the modes of cells 1 and 2, in r²SCAN without spin, by our plane-wave PAW DFT code, at constant volume and with no part for electrons or spins.", "known_error": "They weren't checked against measurements. They leave out anharmonicity, expansion, the glass transition and the configurational entropy.", "heat_capacity_j_per_g_k": {"100 K": 0.382, "150 K": 0.442, "200 K": 0.469, "250 K": 0.482, "300 K": 0.49, "400 K": 0.497, "500 K": 0.501, "600 K": 0.503}, "vibrational_entropy_at_300_k_j_per_k_and_mole_of_atoms": 40.8, "zero_point_energy_mev_per_atom": 23.6}, "notes_on_the_results": {"caution": ["Some or all of this alloy's cells have partly unmixed, into domains about as wide as a cell. So the values can depend on the cell's size, and needn't be a uniform glass's."]}, "run_times": ["r²SCAN ground state and Kubo–Greenwood sums in our DFT code, 6 runs (98 to 102 atoms): 602 to 699 s each on 16 vCPUs (AMD EPYC).", "r²SCAN relaxation, perturbation theory and Allen–Feldman sums in our DFT code, 2 runs (98 to 102 atoms): 4,580 to 5,957 s each on 16 vCPUs (AMD EPYC)."]}